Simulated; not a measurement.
{"material": "amorphous Al₀.₉Nb₀.₁O₁.₆ on monolayer MoS₂", "family": "amorphous insulators on monolayer channels", "design": {"channel": "MoS2", "host": "Al", "guest": "Nb", "share": 0.1, "nitrogen": 0}, "what": "one periodic stack of amorphous Al₀.₉Nb₀.₁O₁.₆ and monolayer MoS₂, with two interfaces", "formula": "Al45Mo12Nb5H8O84S24", "method": "A stack is periodic, with one perfect trigonal prismatic sheet of 12 formula units between the two faces of a film of the insulator. The film was melted and quenched alone by the learned potential PET-MAD, with every mass set to 25 u, and four hydrogens on each face, which extra anions balance (two H₂O in an oxide). Restraints kept it within 21 Å, the anions apart, and each hydrogen on an anion near its face. That potential, with D3's dispersion, laid the sheet on the film and set the stack's height. Then r²SCAN+rVV10 relaxed its atoms for up to about eight steps at Γ, and r²SCAN at one other k-point lined up the sheet and the film's middle by the potentials at their atoms. The insulator's edges are medians over 6 cells of the glass alone, which PET-MAD quenched and r²SCAN relaxed. They are from PBE0 with 1/ε∞ of exact exchange, in one snapshot of PET-MAD's zero-point and 300 K vibrations. The sheet is cut from the 2H crystal, as r²SCAN+rVV10 relaxes that. Its edges are the free sheet's in HSE06, each moved as spin–orbit coupling moves r²SCAN's. The code is our DFT code, but for the crystal, the spin–orbit shifts and the glass's ε∞, which are VASP's.", "check_against_measurements": {"summary": "This method failed its check, against 20 barriers for holes by photoemission on MoS₂ and WS₂ of one or more layers. A change of insulator was 1.31 eV off (root mean square), where 0.5 was allowed and predicting no change gives 1.28. The values were 1.0 eV off, and the worst, one each of TiO₂ and ZnO, 2.5 eV. Three changes of channel on silica were 0.95 eV off, against 0.57. Six conduction edges by internal photoemission were from 0.4 eV too low to 1.4 eV too high. These figures are from before hydrogen was tethered to the anions in the melt. The channel's gap, which the barrier for electrons subtracts, is unchecked, as are the density, the permittivity and the bonds.", "properties": {}}, "caveats": ["The barriers rest on the dipoles of the film's faces, which the potential and the assumed amount of hydrogen set, and the standard errors leave that out. The potential feels no long-range field, and nothing keeps a film unpolarised. So a stack's barriers are for the film's middle, between faces whose own can differ by 2 eV. An insulator that is grown on a sheet may meet it quite differently, and its screening of the sheet's gap isn't included.", "A stack has a gap if r²SCAN gives it over 0.3 eV at its one k-point. The others are averaged in, and the mean is unsound if they are the majority.", "By our own rule, a cell is partly crystallised if its cations' strongest Bragg peak is over half a perfect crystal's. Glassy ones have 0.15 to 0.4 of it, and some lie between.", "The hybrid's gaps of these glasses can miss those of real films by about 2 eV either way. Silica's is 9.9 eV against a measured 8.9 (Afanas'ev and Stesmans, 2000).", "The quick quench leaves defects in some films, such as molecules of water, or silicon with under four anions."], "against_photoemission": "This very pair wasn't compared. In the check's Al₂O₃ on monolayer MoS₂, the insulator's conduction edge over the channel's valence edge is 0.31 eV above one group's measured value, and the barrier for holes is 0.61 eV below one group's measured value. In the check's Al₂O₃ on multilayer MoS₂, the barrier for holes is within 0.1 eV of the median of 2 series of measurements (whose values span 0.0 eV). This design may miss by another amount.", "this_stack": {"electron_barrier_ev": 2.166, "hole_barrier_ev": 2.668, "r2scan_gap_at_one_k_point_ev": 2.129}, "mean_of_all_stacks": {"electron_barrier_ev": 1.982, "hole_barrier_ev": 2.853, "percent_with_a_gap": 100.0}, "partly_crystallised": false, "strongest_bragg_peak_of_the_cations": 0.167, "closest_pair_across_without_hydrogen": {"atoms": "S–O", "angstrom": 2.99}, "hydrogens_on_no_anion": 0, "oxygens_with_two_or_more_hydrogens": 0, "quench_ps": 15.0, "structure_from_learned_potential": {"lattice_angstrom": [[11.0, 0.0, 0.0], [-5.5, 9.526, 0.0], [0.0, 0.0, 25.577]], "sites_fractional": [["Mo", 0.1796, 0.6718, 0.0598], ["S", 0.8506, 0.3391, 0.0006], ["S", 0.8479, 0.3394, 0.1213], ["Mo", 0.3462, 0.0059, 0.0597], ["S", 0.0134, 0.6724, 0.9991], ["S", 0.0141, 0.6731, 0.1208], ["Mo", 0.1797, 0.1719, 0.0599], ["S", 0.8476, 0.8404, 0.9998], ["S", 0.8467, 0.8389, 0.1207], ["Mo", 0.3471, 0.5059, 0.0593], ["S", 0.0138, 0.1726, 0.9997], ["S", 0.0144, 0.172, 0.1212], ["Mo", 0.5142, 0.8388, 0.0594], ["S", 0.1797, 0.5054, 0.999], ["S", 0.1822, 0.5073, 0.1208], ["Mo", 0.5139, 0.3398, 0.0601], ["S", 0.1796, 0.0057, 0.999], ["S", 0.18, 0.006, 0.1206], ["Mo", 0.6808, 0.6727, 0.0595], ["S", 0.3468, 0.3384, 0.9989], ["S", 0.3466, 0.3396, 0.1205], ["Mo", 0.8475, 0.0061, 0.0603], ["S", 0.5144, 0.6727, 0.9984], ["S", 0.5143, 0.6716, 0.1197], ["Mo", 0.6813, 0.1722, 0.0603], ["S", 0.3461, 0.8386, 0.999], ["S", 0.3463, 0.8394, 0.1199], ["Mo", 0.848, 0.5061, 0.0602], ["S", 0.5145, 0.174, 0.9999], ["S", 0.5134, 0.1727, 0.1206], ["Mo", 0.0135, 0.8391, 0.0599], ["S", 0.6811, 0.5058, 0.9992], ["S", 0.6806, 0.5068, 0.1207], ["Mo", 0.0157, 0.3392, 0.0608], ["S", 0.6817, 0.0066, 0.9992], ["S", 0.6802, 0.0053, 0.1209], ["O", 0.5559, 0.1632, 0.7114], ["O", 0.4916, 0.7777, 0.223], ["Al", 0.1528, 0.0414, 0.7038], ["Al", 0.5877, 0.0304, 0.7004], ["O", 0.7571, 0.3999, 0.5748], ["O", 0.7708, 0.1142, 0.8548], ["O", 0.457, 0.5996, 0.4949], ["O", 0.3472, 0.3568, 0.6616], ["O", 0.7642, 0.3443, 0.8044], ["Al", 0.2517, 0.795, 0.3582], ["O", 0.7303, 0.3371, 0.9017], ["O", 0.4775, 0.6533, 0.7224], ["O", 0.7524, 0.3673, 0.3233], ["O", 0.007, 0.6417, 0.8194], ["Al", 0.0134, 0.811, 0.3773], ["O", 0.8299, 0.7094, 0.7682], ["O", 0.6191, 0.6169, 0.5957], ["Al", 0.4898, 0.4417, 0.6144], ["O", 0.5732, 0.6804, 0.8108], ["O", 0.36, 0.3111, 0.8399], ["O", 0.6797, 0.0719, 0.3103], ["O", 0.4942, 0.0238, 0.8964], ["O", 0.2878, 0.4159, 0.7627], ["O", 0.2083, 0.9174, 0.3908], ["O", 0.0724, 0.6997, 0.7068], ["Al", 0.2859, 0.5148, 0.5238], ["O", 0.9256, 0.8543, 0.4284], ["O", 0.4903, 0.1275, 0.3773], ["O", 0.4365, 0.0675, 0.567], ["Al", 0.8094, 0.4992, 0.6338], ["O", 0.2439, 0.5968, 0.6677], ["Al", 0.5937, 0.7817, 0.4687], ["Al", 0.5449, 0.3819, 0.8216], ["O", 0.485, 0.152, 0.261], ["O", 0.8409, 0.6295, 0.3855], ["O", 0.1033, 0.2204, 0.6029], ["O", 0.8147, 0.4167, 0.6997], ["Nb", 0.9044, 0.4843, 0.37], ["Nb", 0.6008, 0.1787, 0.3191], ["O", 0.2341, 0.6476, 0.5079], ["O", 0.2297, 0.9883, 0.85], ["Al", 0.791, 0.9572, 0.5282], ["O", 0.6997, 0.5219, 0.8482], ["Al", 0.4281, 0.2085, 0.522], ["O", 0.2408, 0.1088, 0.547], ["Al", 0.8666, 0.3455, 0.7532], ["Al", 0.3725, 0.3479, 0.7279], ["Al", 0.2176, 0.3447, 0.8257], ["O", 0.3102, 0.4463, 0.3944], ["O", 0.1572, 0.7924, 0.5793], ["O", 0.3591, 0.2126, 0.453], ["Al", 0.0683, 0.5348, 0.6902], ["O", 0.7203, 0.7584, 0.5062], ["Al", 0.9196, 0.0151, 0.4358], ["O", 0.1336, 0.2591, 0.3112], ["Al", 0.7257, 0.9406, 0.3233], ["Nb", 0.1948, 0.4047, 0.6281], ["Al", 0.4395, 0.6422, 0.3751], ["Al", 0.8918, 0.8876, 0.7376], ["O", 0.2856, 0.164, 0.7455], ["O", 0.6878, 0.0439, 0.5531], ["O", 0.4945, 0.38, 0.5489], ["Al", 0.6297, 0.8008, 0.7519], ["Al", 0.7506, 0.7532, 0.6318], ["O", 0.0413, 0.4726, 0.7578], ["Al", 0.19, 0.4204, 0.3389], ["Al", 0.1346, 0.5729, 0.8141], ["O", 0.8649, 0.1864, 0.753], ["O", 0.4952, 0.8862, 0.6516], ["O", 0.3675, 0.9672, 0.4735], ["Al", 0.2575, 0.9801, 0.5841], ["Al", 0.8494, 0.484, 0.8528], ["O", 0.5427, 0.4008, 0.7526], ["O", 0.0236, 0.3454, 0.6724], ["Nb", 0.7675, 0.418, 0.5034], ["Al", 0.2567, 0.2958, 0.436], ["O", 0.5581, 0.792, 0.3312], ["Al", 0.0955, 0.6089, 0.5569], ["O", 0.9553, 0.5543, 0.5121], ["O", 0.6932, 0.5332, 0.4797], ["O", 0.2551, 0.517, 0.8423], ["O", 0.0598, 0.1931, 0.8284], ["O", 0.8022, 0.9297, 0.7847], ["Al", 0.3385, 0.7927, 0.4692], ["O", 0.0626, 0.9083, 0.7497], ["Al", 0.8853, 0.1022, 0.8104], ["O", 0.0284, 0.9345, 0.3254], ["Al", 0.3491, 0.0625, 0.4222], ["Nb", 0.6464, 0.1782, 0.8626], ["O", 0.7455, 0.9611, 0.4595], ["Al", 0.5882, 0.5747, 0.527], ["O", 0.0668, 0.683, 0.3548], ["Al", 0.3169, 0.138, 0.814], ["O", 0.5462, 0.9034, 0.7476], ["O", 0.212, 0.3335, 0.4985], ["Al", 0.5412, 0.0379, 0.518], ["O", 0.867, 0.0282, 0.3672], ["O", 0.7494, 0.0882, 0.6641], ["Al", 0.0428, 0.105, 0.3437], ["Al", 0.9207, 0.165, 0.6895], ["O", 0.345, 0.8543, 0.3014], ["O", 0.8177, 0.9172, 0.2722], ["Al", 0.1263, 0.1768, 0.5388], ["O", 0.3234, 0.5859, 0.3155], ["Al", 0.7619, 0.6884, 0.4347], ["O", 0.8347, 0.3907, 0.4316], ["O", 0.5036, 0.8599, 0.4973], ["O", 0.3602, 0.4958, 0.5859], ["O", 0.6211, 0.4265, 0.6519], ["O", 0.3431, 0.7375, 0.404], ["Al", 0.3876, 0.7411, 0.7044], ["Al", 0.0601, 0.7575, 0.6412], ["Al", 0.3858, 0.5978, 0.7867], ["O", 0.7418, 0.8136, 0.6951], ["O", 0.0001, 0.0611, 0.6995], ["O", 0.8755, 0.6976, 0.6363], ["Al", 0.6267, 0.3398, 0.7082], ["O", 0.5993, 0.219, 0.4957], ["O", 0.0031, 0.4684, 0.8701], ["O", 0.8612, 0.8096, 0.8726], ["O", 0.7731, 0.9005, 0.5964], ["Al", 0.739, 0.6957, 0.8283], ["Al", 0.0005, 0.7298, 0.7642], ["O", 0.1743, 0.9586, 0.6481], ["O", 0.101, 0.1465, 0.4112], ["O", 0.5007, 0.1995, 0.8235], ["O", 0.291, 0.69, 0.7711], ["Al", 0.6591, 0.9652, 0.6147], ["O", 0.1274, 0.4624, 0.5697], ["O", 0.0383, 0.4333, 0.3558], ["O", 0.0013, 0.565, 0.625], ["O", 0.969, 0.0601, 0.5083], ["Al", 0.4223, 0.7554, 0.2845], ["O", 0.6027, 0.6887, 0.4119], ["H", 0.4095, 0.0556, 0.2564], ["H", 0.4564, 0.8129, 0.1963], ["H", 0.7704, 0.8785, 0.2397], ["H", 0.9511, 0.9019, 0.2992], ["H", 0.0031, 0.3975, 0.892], ["H", 0.1308, 0.9416, 0.8578], ["H", 0.3952, 0.9921, 0.8905], ["H", 0.8426, 0.8111, 0.9092]]}, "structure_after_r2scan": {"lattice_angstrom": [[11.0, 0.0, 0.0], [-5.5, 9.526, 0.0], [0.0, 0.0, 25.577]], "sites_fractional": [["Mo", 0.2126, 0.6809, 0.0608], ["S", 0.8817, 0.3483, 0.0006], ["S", 0.8801, 0.3485, 0.1224], ["Mo", 0.3799, 0.0158, 0.0609], ["S", 0.0462, 0.6814, 0.9996], ["S", 0.0466, 0.6817, 0.1219], ["Mo", 0.2133, 0.1816, 0.0609], ["S", 0.8806, 0.8494, 0.0003], ["S", 0.8799, 0.8485, 0.1218], ["Mo", 0.3803, 0.5153, 0.0604], ["S", 0.0468, 0.1823, 0.9999], ["S", 0.0468, 0.1813, 0.1222], ["Mo", 0.5469, 0.8481, 0.0604], ["S", 0.2127, 0.5145, 0.9997], ["S", 0.2147, 0.5158, 0.1221], ["Mo", 0.5469, 0.3492, 0.0612], ["S", 0.2137, 0.0154, 0.9996], ["S", 0.2133, 0.0153, 0.1221], ["Mo", 0.7134, 0.6816, 0.0605], ["S", 0.3802, 0.3481, 0.9997], ["S", 0.3797, 0.3489, 0.1219], ["Mo", 0.8799, 0.0158, 0.0609], ["S", 0.547, 0.6816, 0.999], ["S", 0.5474, 0.6811, 0.1211], ["Mo", 0.7134, 0.1818, 0.0611], ["S", 0.379, 0.8479, 0.9999], ["S", 0.3796, 0.8486, 0.121], ["Mo", 0.8801, 0.515, 0.061], ["S", 0.5466, 0.1832, 0.0009], ["S", 0.5467, 0.1822, 0.1222], ["Mo", 0.0473, 0.8486, 0.0608], ["S", 0.7135, 0.515, 0.9997], ["S", 0.7138, 0.5158, 0.1221], ["Mo", 0.0475, 0.3485, 0.0615], ["S", 0.7134, 0.0158, 0.9996], ["S", 0.7126, 0.0144, 0.122], ["O", 0.5488, 0.162, 0.7114], ["O", 0.4948, 0.779, 0.2253], ["Al", 0.1455, 0.0411, 0.7033], ["Al", 0.5815, 0.0296, 0.701], ["O", 0.7476, 0.3971, 0.5743], ["O", 0.7642, 0.1137, 0.8541], ["O", 0.447, 0.5963, 0.4947], ["O", 0.3397, 0.3544, 0.6613], ["O", 0.7578, 0.3442, 0.8047], ["Al", 0.2406, 0.7909, 0.3574], ["O", 0.7288, 0.3374, 0.9024], ["O", 0.4701, 0.6531, 0.7215], ["O", 0.7418, 0.3649, 0.322], ["O", 0.001, 0.6416, 0.8195], ["Al", 0.0019, 0.8055, 0.3769], ["O", 0.8238, 0.7087, 0.7684], ["O", 0.6104, 0.6144, 0.5956], ["Al", 0.4818, 0.4389, 0.6139], ["O", 0.5658, 0.6782, 0.8099], ["O", 0.3535, 0.3107, 0.839], ["O", 0.6694, 0.0692, 0.3114], ["O", 0.4902, 0.0284, 0.8982], ["O", 0.2807, 0.4149, 0.7618], ["O", 0.1974, 0.9131, 0.3903], ["O", 0.0639, 0.6975, 0.7063], ["Al", 0.2762, 0.5123, 0.5236], ["O", 0.9148, 0.8498, 0.4282], ["O", 0.4789, 0.1265, 0.376], ["O", 0.4269, 0.0645, 0.5662], ["Al", 0.8016, 0.4968, 0.633], ["O", 0.2353, 0.5937, 0.6679], ["Al", 0.5836, 0.7785, 0.4682], ["Al", 0.5392, 0.3817, 0.8215], ["O", 0.4718, 0.1412, 0.2597], ["O", 0.8305, 0.6249, 0.3848], ["O", 0.0933, 0.2186, 0.603], ["O", 0.8078, 0.4149, 0.6995], ["Nb", 0.8946, 0.4798, 0.369], ["Nb", 0.5897, 0.1762, 0.3177], ["O", 0.2244, 0.6448, 0.5073], ["O", 0.2222, 0.9857, 0.8488], ["Al", 0.78, 0.9533, 0.5278], ["O", 0.6934, 0.5212, 0.8485], ["Al", 0.4194, 0.206, 0.5216], ["O", 0.2312, 0.1066, 0.5469], ["Al", 0.8593, 0.3441, 0.7535], ["Al", 0.366, 0.3465, 0.7278], ["Al", 0.2107, 0.3438, 0.825], ["O", 0.2996, 0.4423, 0.3943], ["O", 0.1483, 0.7899, 0.5788], ["O", 0.35, 0.2104, 0.4528], ["Al", 0.0594, 0.5324, 0.6901], ["O", 0.7091, 0.7569, 0.5068], ["Al", 0.9103, 0.0118, 0.4356], ["O", 0.126, 0.2547, 0.3109], ["Al", 0.7148, 0.9373, 0.3242], ["Nb", 0.1882, 0.4036, 0.6285], ["Al", 0.4287, 0.638, 0.3751], ["Al", 0.8851, 0.8859, 0.7374], ["O", 0.2792, 0.1629, 0.7453], ["O", 0.6776, 0.0411, 0.5524], ["O", 0.4859, 0.3775, 0.5484], ["Al", 0.6228, 0.7996, 0.7513], ["Al", 0.7424, 0.7513, 0.6315], ["O", 0.0338, 0.4712, 0.7578], ["Al", 0.1809, 0.4163, 0.3383], ["Al", 0.1286, 0.5728, 0.8138], ["O", 0.8567, 0.1846, 0.7523], ["O", 0.4871, 0.8851, 0.6519], ["O", 0.3591, 0.9655, 0.4724], ["Al", 0.2482, 0.9776, 0.5837], ["Al", 0.8439, 0.4834, 0.8532], ["O", 0.5366, 0.4004, 0.7523], ["O", 0.016, 0.3445, 0.6722], ["Nb", 0.7587, 0.4157, 0.5028], ["Al", 0.247, 0.2927, 0.436], ["O", 0.5469, 0.7905, 0.3331], ["Al", 0.0866, 0.6062, 0.5566], ["O", 0.9462, 0.5521, 0.5117], ["O", 0.6854, 0.5327, 0.4798], ["O", 0.2488, 0.5162, 0.8415], ["O", 0.053, 0.1917, 0.8272], ["O", 0.795, 0.9282, 0.7841], ["Al", 0.328, 0.79, 0.4684], ["O", 0.0559, 0.9069, 0.7488], ["Al", 0.8781, 0.1006, 0.8097], ["O", 0.0174, 0.9297, 0.325], ["Al", 0.3384, 0.0597, 0.4213], ["Nb", 0.6417, 0.1792, 0.863], ["O", 0.736, 0.9578, 0.4587], ["Al", 0.5792, 0.5729, 0.5268], ["O", 0.0562, 0.6779, 0.3541], ["Al", 0.3108, 0.137, 0.8141], ["O", 0.5408, 0.9034, 0.748], ["O", 0.2015, 0.3301, 0.4984], ["Al", 0.5312, 0.0347, 0.5171], ["O", 0.8587, 0.0258, 0.367], ["O", 0.7414, 0.0873, 0.6634], ["Al", 0.0341, 0.1008, 0.3436], ["Al", 0.9129, 0.1636, 0.6888], ["O", 0.3323, 0.8474, 0.3002], ["O", 0.8021, 0.9059, 0.2734], ["Al", 0.116, 0.174, 0.5391], ["O", 0.3153, 0.5812, 0.3148], ["Al", 0.7515, 0.6837, 0.4335], ["O", 0.8257, 0.3881, 0.4311], ["O", 0.4932, 0.8565, 0.4965], ["O", 0.3518, 0.4933, 0.5855], ["O", 0.6132, 0.4233, 0.6513], ["O", 0.331, 0.7333, 0.4034], ["Al", 0.3791, 0.7401, 0.7041], ["Al", 0.0517, 0.755, 0.6408], ["Al", 0.3791, 0.597, 0.7861], ["O", 0.7353, 0.8115, 0.6949], ["O", 0.9926, 0.0602, 0.6993], ["O", 0.8668, 0.6947, 0.6354], ["Al", 0.6201, 0.3386, 0.708], ["O", 0.5905, 0.2166, 0.4952], ["O", 0.9983, 0.4684, 0.8696], ["O", 0.8526, 0.812, 0.8719], ["O", 0.7629, 0.8982, 0.5963], ["Al", 0.7315, 0.6944, 0.8282], ["Al", 0.994, 0.729, 0.7641], ["O", 0.1658, 0.9564, 0.6477], ["O", 0.0921, 0.1424, 0.4112], ["O", 0.4948, 0.1997, 0.824], ["O", 0.2841, 0.6896, 0.7706], ["Al", 0.6496, 0.964, 0.6142], ["O", 0.121, 0.4617, 0.5699], ["O", 0.0283, 0.428, 0.3552], ["O", 0.9931, 0.5626, 0.6244], ["O", 0.9589, 0.0567, 0.5083], ["Al", 0.4144, 0.7522, 0.2848], ["O", 0.5922, 0.6833, 0.4117], ["H", 0.3974, 0.043, 0.2572], ["H", 0.4657, 0.8169, 0.1973], ["H", 0.7488, 0.8613, 0.2424], ["H", 0.939, 0.8966, 0.2991], ["H", 0.9981, 0.3978, 0.8918], ["H", 0.1239, 0.9405, 0.8575], ["H", 0.3906, 0.9928, 0.8922], ["H", 0.8409, 0.8086, 0.9091]]}, "definitions": "The barrier for holes is the channel's valence edge less the insulator's, and that for electrons is the insulator's conduction edge less the channel's. By our own rule, the glass's valence edge passes over one filled level for every 20 anions, which in oxides usually puts it 0.2 to 0.7 eV under the highest, and with nitrogen can put it further. Its conduction edge passes over up to as many empty levels that are spread over fewer than ten atoms.", "run_times": ["r²SCAN and HSE06 on the channel in our DFT code, 2 runs (3 to 12 atoms): 8 to 30 s each on 16 vCPUs (AMD EPYC, Intel Xeon).", "melt, quench and vibrations of the glass with PET-MAD, 6 runs (120 atoms): 2,654 to 5,078 s each on 4 vCPUs (AMD EPYC).", "r²SCAN relaxation of the glass in our DFT code, 6 runs (120 atoms): 116 to 517 s each on 16 vCPUs (AMD EPYC, Intel Xeon).", "levels of the glass in our DFT code, once with HSE06 and twice with dielectric-dependent PBE0, 6 runs (120 atoms): 138 to 268 s each on 16 vCPUs (AMD EPYC).", "melt and quench of the film with PET-MAD, 16 runs (142 atoms): 1,192 to 1,710 s each on 4 vCPUs (Intel Xeon).", "relaxation of the sheet on the film with PET-MAD and D3, 16 runs (178 atoms): 500 to 867 s each on 4 vCPUs (AMD EPYC).", "r²SCAN+rVV10 relaxation of the stack in our DFT code, 16 runs (178 atoms): 46 to 135 s each on 16 vCPUs (AMD EPYC, Intel Xeon)."]}